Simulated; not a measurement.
{"formula": "KSiBO4", "space_group": "P31c", "property": "band gap", "method": {"name": "HSE06, without phonons or spin–orbit coupling, but for the values that name the coupling", "program": "dft"}, "values": {"band_gap_eV": 7.31, "gap_type": "direct", "valence_top_at": "Γ", "conduction_bottom_at": "Γ", "least_direct_gap_eV": 7.31, "band_gap_with_spin_orbit_eV": 7.31}, "structure": {"cell": {"a": 4.811, "c": 8.133}, "sites": [["K", "2a", 0, 0, 0], ["Si", "2b", "1/3", "2/3", 0.2017], ["B", "2b", "1/3", "2/3", 0.8215], ["O", "2b", "1/3", "2/3", 0.0033], ["O", "6c", 0.0183, 0.4109, 0.764]], "relaxed_in": "r²SCAN", "starting_structure": "a calculated one, made by putting other elements into a structure from the Materials Project or the Crystallography Open Database and relaxing it with the learned potential PET-OMat"}, "ground_state": {"method": "r²SCAN", "program": "dft", "energy_above_hull_meV_per_atom": 25, "band_gap_eV": 6.09, "magnetic_order": "none"}, "notes_on_the_results": {"notes": ["Spin–orbit coupling doesn't change the gap in r²SCAN on this structure, and so is taken not to change HSE06's."], "on_the_method": {"known_error": "In our tests on 19 crystals other than halides to which it gave over 6 eV, HSE06 missed the measured gap, mostly an edge of absorption, by 0.65 eV on average, and was usually too narrow."}}, "run_times": {"this_property": ["HSE06 single point with band energies (14 atoms, 48 k-points, bands at 2 k-points): 23 s on 16 vCPUs (Intel Xeon).", "r²SCAN+SOC single point with band energies (14 atoms, 75 k-points, with a search for the band edges over many further k-points): 19 s on 16 vCPUs (Intel Xeon).", "Together these used 11 vCPU-minutes.", "Of these, the runs added for a study of the band edges with spin–orbit coupling (methods run: r²SCAN+SOC) used 5.1 vCPU-minutes.", "A calculation may also rest on runs that weren't added for it."]}}